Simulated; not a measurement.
{"material": "amorphous Sr₀.₅Ti₀.₅O₀.₉₁N₀.₃₉ on GaN", "family": "amorphous insulators on GaN and silicon carbide", "design": {"channel": "GaN", "host": "Ti", "guest": "Sr", "share": 0.5, "nitrogen": 0.3}, "what": "one cell of amorphous Sr₀.₅Ti₀.₅O₀.₉₁N₀.₃₉", "formula": "Sr23Ti23N18O42", "method": "Quenched from the melt with the learned potential PET-MAD, which also gave the vibrations, and relaxed with its cell in r²SCAN (our DFT code). The gap with vibrations is from one snapshot, so its difference from the gap at rest is noisy. A gap is at Γ. It passes over one filled level for every 20 anions, and up to as many empty ones that are spread over fewer than ten atoms. The optical permittivity is from r²SCAN in VASP.", "check_against_measurements": {"summary": "Barriers for holes were compared with 18 photoemission values from three groups, mostly of simple oxides on GaN. A change of insulator within one group's values was 0.63 eV off, against 1.03 eV for predicting no change, but among the metal oxides alone it was hardly better than predicting no change. Barriers for electrons failed the same check (1.6 eV off, no better than no change), and oxynitrides, the interface's own dipole and the other properties are unchecked.", "properties": {"barrier for holes": {"bar": "missed, with an error in a change of 0.63 eV, where 0.5 was allowed and predicting no change gives 1.03", "least_change_taken_as_resolved": "0.65 eV"}}, "failed": {"barrier for electrons": "an error in a change of 1.63 eV, against a bar of 0.50 and 1.60 for predicting no change"}}, "known_limit": "Against 12 measured cases on GaN and SiC, ten of this method's conduction edges were within about 0.8 eV, as often high as low. MgO's was about 3 eV too low, and that of an oxide of Al and Ti 1.5 eV too high. So a change in the barrier for electrons between insulators was no better than predicting none.", "caveats": ["By our own rule, a cell is partly crystallised if its cations' strongest Bragg peak is over half a perfect crystal's. Glassy ones have 0.15 to 0.4 of it, and some lie between.", "The hybrid's gaps of these glasses can miss those of real films by about 2 eV either way. Silica's is 9.9 eV against a measured 8.9 (Afanas'ev and Stesmans, 2000), and MgO's barriers on GaN are 2.3 eV for holes and 0.1 for electrons, against a measured 1.2 and 2.8 (Supardan and colleagues, 2019)."], "quench_ps": 13.8, "partly_crystallised": false, "density_g_cm3": 4.035, "optical_permittivity_zz": 4.334, "gap_ev": {"r2scan": 2.555, "hse06": 3.372, "dielectric_dependent_pbe0": 3.958, "dielectric_dependent_pbe0_with_vibrations": 3.878}, "cations": {"Sr": {"anions_around": 6.261, "median_bond_angstrom": 2.567}, "Ti": {"anions_around": 4.783, "median_bond_angstrom": 1.917}}, "largest_force_left_ev_angstrom": 0.042, "structure_from_learned_potential": {"lattice_angstrom": [[11.842, 0.0, 0.0], [0.0, 11.842, 0.0], [0.0, 0.0, 11.842]], "sites_fractional": [["Sr", 0.0661, 0.893, 0.0277], ["O", 0.4541, 0.6759, 0.6178], ["O", 0.0223, 0.0876, 0.001], ["Sr", 0.0863, 0.1161, 0.8045], ["Ti", 0.8303, 0.9561, 0.2795], ["O", 0.6657, 0.5038, 0.3235], ["N", 0.2048, 0.9847, 0.6621], ["Ti", 0.55, 0.7324, 0.7226], ["O", 0.4927, 0.1973, 0.706], ["O", 0.19, 0.4577, 0.374], ["O", 0.0056, 0.6972, 0.0699], ["O", 0.6505, 0.3494, 0.079], ["O", 0.6048, 0.2134, 0.4936], ["N", 0.9003, 0.2381, 0.1127], ["Ti", 0.6173, 0.2015, 0.1632], ["Sr", 0.5814, 0.0253, 0.6199], ["Ti", 0.8787, 0.0467, 0.5203], ["O", 0.5213, 0.4114, 0.4821], ["Sr", 0.6246, 0.9273, 0.0925], ["Sr", 0.8897, 0.66, 0.9087], ["O", 0.3218, 0.6848, 0.3637], ["Sr", 0.8326, 0.9411, 0.7608], ["Sr", 0.5031, 0.6016, 0.4295], ["Ti", 0.3182, 0.0005, 0.7676], ["Ti", 0.8632, 0.1121, 0.0272], ["O", 0.2066, 0.0379, 0.4239], ["O", 0.6082, 0.7709, 0.4423], ["Ti", 0.7508, 0.4986, 0.6989], ["N", 0.2456, 0.9296, 0.883], ["O", 0.4774, 0.8752, 0.251], ["N", 0.1779, 0.276, 0.0677], ["O", 0.1869, 0.0457, 0.1617], ["Sr", 0.9412, 0.5156, 0.4743], ["Sr", 0.0721, 0.4199, 0.1972], ["N", 0.7562, 0.4199, 0.5503], ["Ti", 0.2026, 0.5964, 0.3208], ["O", 0.3592, 0.2299, 0.4832], ["N", 0.856, 0.1145, 0.3605], ["N", 0.6146, 0.0652, 0.2645], ["Ti", 0.6672, 0.3774, 0.4314], ["Sr", 0.4025, 0.7175, 0.1534], ["O", 0.8415, 0.1362, 0.8716], ["Sr", 0.3457, 0.8367, 0.5344], ["Sr", 0.1166, 0.7925, 0.7371], ["Ti", 0.1424, 0.3673, 0.9386], ["Ti", 0.1531, 0.645, 0.0478], ["O", 0.3833, 0.378, 0.6714], ["Sr", 0.172, 0.8813, 0.2927], ["N", 0.0136, 0.1223, 0.5678], ["O", 0.7808, 0.0973, 0.6318], ["Ti", 0.3708, 0.8136, 0.8944], ["Sr", 0.3767, 0.383, 0.0867], ["Sr", 0.3399, 0.0637, 0.0301], ["O", 0.5221, 0.5373, 0.1283], ["Sr", 0.8662, 0.6841, 0.2356], ["O", 0.462, 0.2071, 0.1553], ["N", 0.7295, 0.9604, 0.4427], ["O", 0.3026, 0.1567, 0.8347], ["O", 0.483, 0.3272, 0.9065], ["O", 0.4689, 0.6784, 0.8517], ["N", 0.444, 0.8726, 0.0092], ["O", 0.7209, 0.3877, 0.8088], ["N", 0.9578, 0.8782, 0.3176], ["N", 0.4349, 0.8891, 0.7469], ["N", 0.6676, 0.6216, 0.7495], ["O", 0.7232, 0.8413, 0.2468], ["N", 0.9348, 0.9042, 0.5722], ["O", 0.6757, 0.8398, 0.6636], ["O", 0.2403, 0.6871, 0.9231], ["Ti", 0.8807, 0.2539, 0.2727], ["N", 0.8496, 0.7084, 0.4694], ["Ti", 0.6914, 0.1313, 0.3824], ["Ti", 0.3846, 0.2873, 0.7995], ["Ti", 0.0472, 0.4671, 0.7267], ["O", 0.9057, 0.4004, 0.3115], ["Ti", 0.6585, 0.4769, 0.1675], ["Ti", 0.7409, 0.8133, 0.5164], ["O", 0.9643, 0.8351, 0.8565], ["O", 0.0599, 0.6536, 0.3434], ["O", 0.7623, 0.5536, 0.0795], ["O", 0.055, 0.2269, 0.2744], ["O", 0.2062, 0.7688, 0.1311], ["O", 0.2334, 0.5526, 0.1639], ["O", 0.678, 0.1225, 0.0403], ["Sr", 0.1506, 0.263, 0.4627], ["Sr", 0.3255, 0.5621, 0.7508], ["O", 0.8498, 0.9827, 0.1176], ["N", 0.9031, 0.5194, 0.743], ["Ti", 0.0899, 0.1643, 0.1324], ["N", 0.0696, 0.4927, 0.9866], ["Sr", 0.5849, 0.5188, 0.9163], ["O", 0.0418, 0.3206, 0.8229], ["Sr", 0.644, 0.2112, 0.8575], ["Sr", 0.3877, 0.0976, 0.3309], ["Ti", 0.979, 0.8, 0.4563], ["Sr", 0.8792, 0.271, 0.6669], ["N", 0.7059, 0.2723, 0.2935], ["O", 0.2811, 0.4015, 0.8761], ["O", 0.4825, 0.9698, 0.457], ["O", 0.1348, 0.8247, 0.501], ["Sr", 0.8628, 0.3877, 0.9649], ["Ti", 0.4669, 0.2865, 0.5633], ["O", 0.0433, 0.3875, 0.5969], ["Ti", 0.1133, 0.9942, 0.539], ["Ti", 0.5842, 0.9041, 0.3555], ["O", 0.1358, 0.5891, 0.7002]]}, "structure_after_r2scan": {"lattice_angstrom": [[11.736, -0.062, 0.462], [-0.062, 12.012, -0.169], [0.462, -0.169, 11.815]], "sites_fractional": [["Sr", 0.0562, 0.9006, 0.0417], ["O", 0.4488, 0.6711, 0.6182], ["O", 0.0247, 0.0941, 0.9991], ["Sr", 0.0723, 0.1316, 0.803], ["Ti", 0.8392, 0.9554, 0.2769], ["O", 0.6774, 0.5201, 0.3001], ["N", 0.1799, 0.9762, 0.6704], ["Ti", 0.552, 0.7195, 0.7175], ["O", 0.4972, 0.1938, 0.7101], ["O", 0.1721, 0.4611, 0.3685], ["O", 0.004, 0.7034, 0.0773], ["O", 0.661, 0.3472, 0.0884], ["O", 0.5675, 0.1714, 0.4927], ["N", 0.8993, 0.2422, 0.1188], ["Ti", 0.6202, 0.2003, 0.173], ["Sr", 0.5673, 0.0112, 0.62], ["Ti", 0.8692, 0.0421, 0.5219], ["O", 0.5532, 0.3987, 0.466], ["Sr", 0.6329, 0.9263, 0.0939], ["Sr", 0.8997, 0.6519, 0.9193], ["O", 0.3291, 0.6677, 0.3657], ["Sr", 0.8292, 0.9326, 0.7619], ["Sr", 0.5074, 0.5917, 0.4314], ["Ti", 0.2983, 0.0039, 0.7663], ["Ti", 0.8647, 0.1203, 0.0296], ["O", 0.2113, 0.0541, 0.4323], ["O", 0.6161, 0.7621, 0.446], ["Ti", 0.7494, 0.4858, 0.697], ["N", 0.2391, 0.9395, 0.8931], ["O", 0.5073, 0.8351, 0.2421], ["N", 0.1748, 0.2884, 0.0651], ["O", 0.1804, 0.0603, 0.1538], ["Sr", 0.9621, 0.5221, 0.4798], ["Sr", 0.0564, 0.4294, 0.1976], ["N", 0.7688, 0.4186, 0.5468], ["Ti", 0.2048, 0.597, 0.3157], ["O", 0.3536, 0.2638, 0.5094], ["N", 0.8567, 0.1118, 0.3632], ["N", 0.6147, 0.0611, 0.265], ["Ti", 0.7109, 0.4011, 0.4034], ["Sr", 0.4072, 0.7129, 0.1314], ["O", 0.8562, 0.162, 0.8749], ["Sr", 0.3368, 0.8198, 0.5346], ["Sr", 0.1194, 0.7913, 0.7597], ["Ti", 0.1571, 0.3826, 0.9397], ["Ti", 0.1508, 0.6523, 0.0509], ["O", 0.4323, 0.392, 0.6983], ["Sr", 0.1932, 0.9088, 0.2829], ["N", 0.0034, 0.1177, 0.5687], ["O", 0.7668, 0.0889, 0.644], ["Ti", 0.3699, 0.8326, 0.8928], ["Sr", 0.3727, 0.377, 0.1055], ["Sr", 0.3463, 0.0846, 0.0217], ["O", 0.5184, 0.5343, 0.1044], ["Sr", 0.8513, 0.6775, 0.24], ["O", 0.466, 0.2135, 0.1808], ["N", 0.726, 0.9571, 0.4399], ["O", 0.2837, 0.1656, 0.8204], ["O", 0.4695, 0.2738, 0.9315], ["O", 0.4639, 0.6886, 0.8531], ["N", 0.447, 0.8959, 0.0024], ["O", 0.7056, 0.3765, 0.8027], ["N", 0.9698, 0.8806, 0.3026], ["N", 0.4155, 0.896, 0.7406], ["N", 0.651, 0.6029, 0.733], ["O", 0.7362, 0.8412, 0.2425], ["N", 0.9189, 0.899, 0.5588], ["O", 0.6741, 0.8313, 0.6691], ["O", 0.2286, 0.7014, 0.9177], ["Ti", 0.8799, 0.2478, 0.2807], ["N", 0.8526, 0.7066, 0.4591], ["Ti", 0.6839, 0.1211, 0.3857], ["Ti", 0.3931, 0.2776, 0.8056], ["Ti", 0.0456, 0.4624, 0.7243], ["O", 0.8815, 0.4011, 0.331], ["Ti", 0.6558, 0.4872, 0.1462], ["Ti", 0.7494, 0.8134, 0.5165], ["O", 0.9519, 0.8365, 0.8672], ["O", 0.0613, 0.6578, 0.3458], ["O", 0.7705, 0.5554, 0.0631], ["O", 0.0481, 0.2402, 0.2756], ["O", 0.2092, 0.7682, 0.1391], ["O", 0.2337, 0.5544, 0.1595], ["O", 0.6841, 0.1215, 0.042], ["Sr", 0.1482, 0.2599, 0.4567], ["Sr", 0.3202, 0.566, 0.7543], ["O", 0.8551, 0.9909, 0.1178], ["N", 0.8973, 0.5066, 0.7544], ["Ti", 0.086, 0.1752, 0.1271], ["N", 0.0743, 0.5015, 0.992], ["Sr", 0.5456, 0.4956, 0.889], ["O", 0.0648, 0.3352, 0.8215], ["Sr", 0.647, 0.1923, 0.8542], ["Sr", 0.4087, 0.1155, 0.3686], ["Ti", 0.9856, 0.7991, 0.4344], ["Sr", 0.8715, 0.267, 0.6577], ["N", 0.7042, 0.2638, 0.3079], ["O", 0.309, 0.4177, 0.8941], ["O", 0.4712, 0.9459, 0.4519], ["O", 0.1361, 0.8385, 0.4781], ["Sr", 0.8586, 0.3789, 0.9517], ["Ti", 0.4827, 0.2959, 0.5667], ["O", 0.042, 0.382, 0.5942], ["Ti", 0.1085, 0.9939, 0.5406], ["Ti", 0.5887, 0.884, 0.3562], ["O", 0.1316, 0.5878, 0.6998]]}, "run_times": ["r²SCAN and HSE06 on the channel's crystal in our DFT code (4 atoms): 11 s on 16 vCPUs (Intel Xeon).", "melt, quench and vibrations of the glass with PET-MAD, 6 runs (106 atoms): 2,241 to 2,331 s each on 4 vCPUs (AMD EPYC).", "r²SCAN relaxation of the glass in our DFT code, 6 runs (106 atoms): 180 to 660 s each on 16 vCPUs (AMD EPYC, Intel Xeon).", "levels of the glass in our DFT code, once with HSE06 and twice with dielectric-dependent PBE0, 6 runs (106 atoms): 313 to 678 s each on 16 vCPUs (AMD EPYC, Intel Xeon).", "melt and quench of the insulator on the channel with PET-MAD, 10 runs (291 atoms): 719 to 1,641 s each on 16 vCPUs (AMD EPYC, Intel Xeon).", "r²SCAN relaxation of the stack in our DFT code, 10 runs (381 atoms): 580 to 1,296 s each on 16 vCPUs (AMD EPYC, Intel Xeon)."]}